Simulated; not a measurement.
{"formula": "LaYAu2Si2", "space_group": "P-3m1", "property": "plasma frequency and Fermi velocity", "method": {"name": "r²SCAN", "program": "The DFT code and BoltzTraP2 26.3.1", "known_error": "In our tests on 28 metals, its plasma frequencies missed the measured ones by 13% in the median and were mostly too high, most of all in the magnets Fe and FeSn, at 1.7 and 2.6 times the measured."}, "notes": ["BoltzTraP2 interpolated the bands from 192 irreducible k-points. The sums over the Fermi surface are at 300 K, without spin–orbit coupling. The plasma frequency is Drude's, unscreened. All electrons are taken to have one mean free path λ, which isn't calculated. Correlations that make electrons heavier are left out."], "structure": {"cell": {"a": 4.315, "c": 8.172}, "sites": [["La", "1a", 0, 0, 0], ["Y", "1b", 0, 0, 0.5], ["Au", "2d", "1/3", "2/3", 0.2715], ["Si", "2d", "1/3", "2/3", 0.7428]], "relaxed_in": "r²SCAN", "starting_structure": "a calculated one from the Open Quantum Materials Database"}, "values": {"plasma_frequency_eV": 2.86, "rms_fermi_velocity_1e5_m_per_s": 4.43, "resistivity_times_mean_free_path_1e-16_ohm_m2": 30.1, "lowest_plasma_frequency_eV": 1.69, "highest_plasma_frequency_eV": 3.29, "resistivity_times_mean_free_path_along_best_axis_1e-16_ohm_m2": 24.1, "resistivity_times_mean_free_path_along_worst_axis_1e-16_ohm_m2": 59.4}, "ground_state": {"method": "r²SCAN", "program": "dft", "energy_above_hull_meV_per_atom": 0, "magnetic_order": "none"}, "notes_on_the_results": {"notes": ["The plasma frequency is 3.29 eV in the ab plane and 1.69 along c, with a root mean square of 2.86. On their own k-mesh, these sums have 0.35 states per eV and atom at the Fermi level.", "The resistivity times λ is 24.1 × 10⁻¹⁶ Ω m² in the ab plane and 59.4 along c, with a harmonic mean of 30.1.", "The remaining notes are on the crystal's structure and ground state.", "The crystal's relaxation began in space group P3m1 with 6 atoms in the primitive cell, and ended within 0.03 Å of the higher symmetry of space group P-3m1."]}, "run_times": {"this_property": ["r²SCAN single point with band energies, 2 runs (6 atoms, 405 k-points): 17 s (bands at 84 k-points) and 20 s (bands at 192 k-points) on 4 vCPUs (AMD EPYC).", "r²SCAN single point with band energies (6 atoms, 405 k-points, bands at 320 k-points): 13 s on 16 vCPUs (AMD EPYC).", "BoltzTraP2, band interpolation and Boltzmann transport, 2 runs (6 atoms, 7 bands): 6 s (84 irreducible k-points) and 6 s (192 irreducible k-points) on 4 vCPUs (AMD EPYC).", "Together these used 6.7 vCPU-minutes."]}}